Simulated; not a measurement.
{"formula": "FeCu4Au5", "space_group": "P4/mmm", "property": "orbital make-up of the electronic states", "method": {"name": "r²SCAN, with Löwdin's projections of the states", "program": "our DFT code", "known_error": "In our tests on 61 crystals, our DFT code and VASP agreed within 0.05 eV on a centre and 1 point on a share nine times in ten, but another choice of orbitals often changes a share by 10 to 60% of itself, and typically moves a centre by 0.1 eV, or by 0.3 for an early metal's d and 0.7 for a metal's p."}, "notes": ["Our DFT code projects the states on free atoms' orbitals, made orthogonal by Löwdin's method, and our own script averages over energy, so counts and shares are approximate.", "A shell's centre is the mean energy of the middle 80% of its filled states, over all its element's atoms, and its marks are the means around their 10% and 90% points. Its count includes its share of the bonds, so a formally empty shell has one too.", "Energies are from the Fermi level, and states are counted down to −12 eV. A shell may have gaps between its marks, so its centre is a mean and needn't be a level. Weight in a distant band can pull a mark far out, and the centre too.", "Densities of states are of both spins, and are converged to about 5%, except beside narrow peaks and in dips. Those at the Fermi level are averaged over about 0.1 eV, so beside a steep edge they take in its tail.", "These states are calculated without spin–orbit coupling, which would split Au 5d.", "The remaining notes are on the crystal's structure and ground state.", "r²SCAN puts the magnetic metals Cr, Fe and Co too low in energy beside many of their compounds, so one that has been made can seem unstable, most of all where that element is among its competing phases.", "r²SCAN can give a metal moments that are too large, or that the real one lacks, and can choose the wrong order."], "caution": "Some of these results are doubtful; see the notes after them.", "values": {"filled_shells": {"Fe 3d": {"electrons_per_atom": 6.6, "centre_eV": -3.22, "lower_mark_eV": -5.6, "upper_mark_eV": -0.7}, "Cu 3d": {"electrons_per_atom": 9.8, "centre_eV": -2.52, "lower_mark_eV": -4.4, "upper_mark_eV": -1.7}, "Au 5d": {"electrons_per_atom": 9.7, "centre_eV": -4.96, "lower_mark_eV": -6.6, "upper_mark_eV": -2.5}}, "states_at_the_fermi_level_per_eV_per_atom": 0.36, "mean_states_per_eV_per_atom_in_ranges_from_the_fermi_level": {"−1.5 to 0 eV": 0.4, "−0.3 to 0 eV": 0.38, "0 to 0.3 eV": 0.37, "0 to 1.5 eV": 0.39}, "shares_at_the_fermi_level_percent": {"Fe 3d": 25, "Au 5d": 15, "Cu 3d": 10, "the rest": 50}, "states_at_the_fermi_level_per_eV_per_atom_of_its_element": {"Fe 3d": 0.89, "Cu 3d": 0.094, "Au 5d": 0.11}}, "structure": {"cell": {"a": 2.833, "c": 18.24}, "sites": [["Fe", "1a", 0, 0, 0], ["Cu", "2g", 0, 0, 0.203], ["Cu", "2g", 0, 0, 0.4009], ["Au", "1d", 0.5, 0.5, 0.5], ["Au", "2h", 0.5, 0.5, 0.103], ["Au", "2h", 0.5, 0.5, 0.3018]], "relaxed_in": "r²SCAN", "starting_structure": "a calculated one from the Alexandria database"}, "ground_state": {"method": "r²SCAN", "program": "our DFT code", "energy_above_hull_meV_per_atom": 28, "magnetic_order": "antiferromagnetic"}, "notes_on_the_results": {"notes": ["Within 1.5 eV of the Fermi level the density of states, per eV and atom and averaged over about 0.1 eV, is highest (0.54) at the lower end of that range. Within 1.5 eV of the Fermi level it is lowest (0.32) at +1.40 eV.", "The rest of the states lies in shells that aren't named, such as most elements' outer s, or in no orbital, as between the atoms. At the Fermi level it is so large that the named shells are a poor description. Most metals' empty p shells aren't projected on, so their neighbours' counts and shares take in part of that weight."]}, "run_times": {"this_property": ["Our DFT code, r²SCAN single point with density of states (20 atoms, 432 k-points, 1,587-point k-mesh for the density of states, spin-polarised): 2.4 min on 16 vCPUs (Intel Xeon)."]}}